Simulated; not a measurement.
{"formula": "MnS2", "space_group": "Pa-3", "property": "band gap and magnetic moments under pressure", "method": {"name": "r²SCAN, from cells of slightly less and more volume with the shape and atoms relaxed, at 0 K", "program": "dft", "known_error": "In our tests of r²SCAN on nine mostly stiff crystals without moments, the gap's dE/d ln V was on average 1.0 eV from the measured one and its dE/dP 7 meV per GPa, though a soft crystal's error per GPa can be many times that, and those tests say nothing of a magnet's slopes."}, "notes": ["The remaining notes are on the crystal's structure and ground state.", "A real form can lie above another if it is made at high pressure or temperature. DFT can also misrank two forms, as r²SCAN puts rutile above anatase, and hcp Co above bcc.", "r²SCAN can choose the wrong magnetic order, or give one to a crystal that really has none."], "caution": "The crystal's structure or ground state is in some doubt; see the notes after the results.", "structure": {"cell": {"a": 6.056}, "sites": [["Mn", "4a", 0, 0, 0], ["S", "8c", 0.4004, 0.4004, 0.4004]], "relaxed_in": "r²SCAN", "starting_structure": "a measured one from the Crystallography Open Database"}, "values": {"gap_slope_with_pressure_meV_per_GPa": -63.9, "gap_slope_with_log_volume_eV": 4.21, "least_direct_gap_slope_with_log_volume_eV": 3.65, "log_moment_slope_with_log_volume": 0.24, "hydrostatic_bulk_modulus_GPa": 65.9}, "measured": ["Measured: bulk modulus 76 GPa (hauerite, powder, isothermal, static compression).", "Measured: bulk modulus 76 GPa (hauerite, static compression)."], "ground_state": {"method": "r²SCAN", "program": "dft", "energy_above_hull_meV_per_atom": 64, "band_gap_eV": 1.08, "magnetic_order": "antiferromagnetic"}, "notes_on_the_results": {"notes": ["With 2% less and more volume (steps of 0.02 in ln V), and the shape and atoms relaxed, in the same magnetic order, the pressure changes by +1.37 and −1.27 GPa, which is a bulk modulus of 65.9 GPa.", "The r²SCAN gap changes by −85 meV when squeezed and by +84 meV when stretched, so dE/d ln V is 4.21 eV and dE/dP is −63.9 meV per GPa.", "The least direct gap changes by −77 meV when squeezed and by +69 meV when stretched, so its dE/d ln V is 3.65 eV and its dE/dP is −55.4 meV per GPa.", "The integral of the spin density's size, which is 1.56 μB per atom, changes by −0.51% when squeezed and by +0.47% when stretched, so d ln m/d ln V is 0.24.", "The remaining notes are on the crystal's structure and ground state.", "The crystal lies 64 meV per atom above another structure of this formula, one built by analogy with a form of VS₂, in space group P-3m1.", "In its magnetic order, a distortion shifts atoms by up to 0.02 Å, which is averaged out in the structure that is given.", "Without a U, the gap in r²SCAN of a compound with moments on an open d shell can be several times too narrow."]}, "run_times": {"this_property": ["r²SCAN relaxation in a fixed cell, 6 runs (24 atoms, 100 k-points, spin-polarised): from 29 s (2 steps) to 52 s (4 steps) on 16 vCPUs (AMD EPYC), summing to 3.9 min.", "r²SCAN single point with band energies, 3 runs (24 atoms, 100 k-points, bands at 30 k-points, spin-polarised): 30 to 36 s each on 16 vCPUs (AMD EPYC), summing to 98 s.", "Together these used 89 vCPU-minutes."]}}